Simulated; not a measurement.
{"formula": "Zn2TeSe", "space_group": "I-42d", "property": "point defect", "of": {"defect": "Se on Te's site"}, "method": {"name": "HSE06 supercell at one k-point, with the atoms held where r²SCAN+rVV10 left them after a search in PBEsol, and corrected for its size", "program": "VASP 6.6.1, with our DFT code for the band gap and the permittivities, and pydefect 0.10.1 for the correction", "known_error": "This sort of defect wasn't checked systematically, but donors' levels deeper than 0.1 eV were 0.3 eV from measured ones on average, and anion vacancies' 0.5 eV."}, "notes": ["Charges from +2 to −2 were calculated, in a supercell of 48 atoms whose images lie 11.0 Å apart. There, at one mean-value k-point, away from Γ, VASP relaxed 14 defect structures with PBEsol, and then, with r²SCAN+rVV10, the best at each charge that the defect held. A relaxation stops, often at its first step in the second functional, once it is predicted to gain under 4 meV more in the first or 8 meV in the second, and that gain is counted. One that runs out of steps may have up to 50 meV left. The size correction (after Kumagai and Oba) uses a static permittivity of 10.0.", "An electron that might trap itself beside it wasn't sought. Only the nearest neighbours are listed, so longer bonds may be left out.", "The remaining notes are on the crystal's structure and ground state.", "The gap in r²SCAN+rVV10 is typically 20 to 30% too narrow, by our tests.", "With spin–orbit coupling a gap in r²SCAN+rVV10 is usually too narrow, so it needn't be nearer the real one than the gap without."], "structure": {"cell": {"a": 5.861, "c": 11.712}, "sites": [["Zn", "8d", 0.274, 0.25, 0.125], ["Te", "4a", 0, 0, 0], ["Se", "4b", 0, 0, 0.5]], "relaxed_in": "r²SCAN+rVV10", "starting_structure": "a calculated one from the Alexandria database"}, "values": {"host_band_gap_eV": 2.28, "stable_charges": [0], "transition_levels": []}, "ground_state": {"method": "r²SCAN+rVV10", "program": "our DFT code", "energy_above_hull_meV_per_atom": 14, "magnetic_order": "none"}, "notes_on_the_results": {"notes": ["VASP then ran HSE06 on one of the defect's structures and on the perfect cell, with the atoms held. Those are the states that were stable in r²SCAN or might become so, and the hybrid hasn't tested any other charge. The valence-band top is the perfect cell's highest level, moved by r²SCAN's step from its k-point to the true top, and the gap of 2.3 eV is HSE06's by our DFT code. These values leave out spin–orbit coupling, which narrows the ground state's gap by 0.19 eV.", "The defect is neutral at every Fermi level, with no level found in the gap. No positive state was found to be stable in the gap. No negative state was found to be stable in the gap.", "Counting from the valence-band top, the study from r²SCAN+rVV10's energies, in the same gap, has no level in the gap.", "At a charge of 0, it has 4 Zn at 2.49 Å, where Te had 4 Zn at 2.62 Å.", "The remaining notes are on the crystal's structure and ground state.", "An estimate puts this formula's other structure higher. It rests on a stored DFT result in our DFT code's r²SCAN, shifted by a fit to the scale of our DFT code's r²SCAN+rVV10. Only the shift depends on a structure that a learned potential relaxed."]}, "run_times": {"this_property": ["Our DFT code, r²SCAN single point, 2 runs (8 atoms): 8 s (75 k-points) and 12 s (200 k-points) on 4 vCPUs (AMD EPYC).", "Our DFT code, r²SCAN single point with band energies, 3 runs (8 atoms): from 9 s (75 k-points, bands at 13 k-points) to 35 s (75 k-points, bands at 49 k-points) on 4 vCPUs, summing to 61 s.", "Our DFT code, HSE06 single point with band energies (8 atoms, 75 k-points, bands at 1 k-point): 37 s on 16 vCPUs (AMD EPYC).", "Our DFT code, r²SCAN DFPT Γ-point phonons, permittivity and Born charges with their ground state (8 atoms, 75 k-points, 7×7×7 k-mesh for the density and further k-points of its own for the field's response): 44 s on 16 vCPUs (AMD EPYC).", "pydefect, finite-size charge corrections, 11 runs: 2 to 3 s each on 4 vCPUs, summing to 25 s.", "Its runs, timed or not, include those on the perfect crystal, and the semilocal search for the defect's structures."]}}